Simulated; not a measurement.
{"series": "Binding of L, with a charge of −1, to give Pd(II) with 1 × L, at a net charge of +1", "what_changes": "the ligand L", "about": "These values are gathered from the members' own records, and the series may have further members that aren't given here. A pair of members is compared in the methods that have both. The methods disagree on it if two put it in opposite orders, each by more than any stated margin, and it's otherwise too close to tell if one is within that margin. Signs are counted likewise. A percentage is null where the mean size is within the margin. Agreement between methods doesn't show that they're right.", "quantities": [{"quantity": "log₁₀ K of binding, with 12 outer waters", "methods_and_checks": ["Single points in def2-TZVPD and SMD water, with any CCSD(T) in a local approximation (DLPNO) and near its basis limit, on B3LYP-D4's structures and vibrations of the lowest forms that a learned potential proposed, at 25 °C. Any CCSD(T) has ωB97M-V's outer waters. All methods share their arrangements, which scatter by about 6 kJ/mol a solute, so small differences between members may be chance. Against 553 binding constants that were measured, or follow from measured constants, ωB97M-V's values with 12 outer waters were 2.5 powers of ten off on average (50% of their mean size), with a mean error of +1.8. The other methods' average misses were: PBE0-D3(BJ) 3.3, r²SCAN-D4 2.9, CCSD(T) 2.5 (on 131). Between like-charged cases that differ only in the ion or the ligand, the 2741 changes were off by 67% of their measured mean size, and 92% of the 1754 of a power of ten or more had the right sign. Within one oxidation state, the 2708 changes were off by 67% of their measured mean size, and 92% of the 1736 of a power of ten or more had the right sign. The check of ωB97M-V, whose marks were 2 powers of ten, 50% and 85%, was missed."], "members": [{"member": "1,2,4-triazole, as C₂H₂N₃⁻", "note": "[Pd(H₂O)₄]²⁺ + C₂H₂N₃⁻ ⇌ [Pd(C₂H₃N₃)(OH)(H₂O)₂]⁺ + H₂O. Its record lists a doubt.", "ωB97M-V": 13.8, "PBE0-D3(BJ)": 14.9, "r²SCAN-D4": 14.8, "CCSD(T)": 15.7}, {"member": "5-aminotetrazolate, as CH₂N₅⁻", "note": "[Pd(H₂O)₄]²⁺ + CH₂N₅⁻ ⇌ [Pd(CH₃N₅)(OH)(H₂O)₂]⁺ + H₂O. Its record lists a doubt.", "ωB97M-V": 8.6, "PBE0-D3(BJ)": 9.7, "r²SCAN-D4": 10.2, "CCSD(T)": 9.3}, {"member": "acetate, as C₂H₃O₂⁻", "note": "[Pd(H₂O)₄]²⁺ + C₂H₃O₂⁻ ⇌ [Pd(C₂H₃O₂)(H₂O)₃]⁺ + H₂O. Its record lists a doubt.", "ωB97M-V": 5.8, "PBE0-D3(BJ)": 7.1, "r²SCAN-D4": 7.0, "CCSD(T)": 7.2}, {"member": "acetylacetonate, as C₅H₇O₂⁻", "note": "[Pd(H₂O)₄]²⁺ + C₅H₇O₂⁻ ⇌ [Pd(C₅H₇O₂)(H₂O)₂]⁺ + 2 H₂O. Its record lists a doubt.", "ωB97M-V": 14.6, "PBE0-D3(BJ)": 17.0, "r²SCAN-D4": 17.4, "CCSD(T)": 16.8}, {"member": "benzotriazole, as C₆H₄N₃⁻", "note": "[Pd(H₂O)₄]²⁺ + C₆H₄N₃⁻ ⇌ [Pd(C₆H₄N₃)(H₂O)₃]⁺ + H₂O. Its record lists a doubt.", "ωB97M-V": 11.8, "PBE0-D3(BJ)": 13.0, "r²SCAN-D4": 12.9, "CCSD(T)": 13.9}, {"member": "bromide, as Br⁻", "note": "[Pd(H₂O)₄]²⁺ + Br⁻ ⇌ [PdBr(H₂O)₃]⁺ + H₂O. Its record lists a doubt.", "ωB97M-V": 5.1, "PBE0-D3(BJ)": 5.5, "r²SCAN-D4": 6.0, "CCSD(T)": 8.0}, {"member": "chloride, as Cl⁻", "note": "[Pd(H₂O)₄]²⁺ + Cl⁻ ⇌ [PdCl(H₂O)₃]⁺ + H₂O. Its record lists a doubt.", "ωB97M-V": 5.0, "PBE0-D3(BJ)": 5.1, "r²SCAN-D4": 5.0, "CCSD(T)": 7.9}, {"member": "glycinate, as C₂H₄NO₂⁻", "note": "[Pd(H₂O)₄]²⁺ + C₂H₄NO₂⁻ ⇌ [Pd(C₂H₄NO₂)(H₂O)₂]⁺ + 2 H₂O. Its record lists a doubt.", "ωB97M-V": 14.9, "PBE0-D3(BJ)": 16.1, "r²SCAN-D4": 15.0, "CCSD(T)": 18.3}, {"member": "imidazole, as C₃H₃N₂⁻", "note": "[Pd(H₂O)₄]²⁺ + C₃H₃N₂⁻ ⇌ [Pd(C₃H₄N₂)(OH)(H₂O)₂]⁺ + H₂O. Its record lists a doubt.", "ωB97M-V": 22.6, "PBE0-D3(BJ)": 22.5, "r²SCAN-D4": 23.0, "CCSD(T)": 24.9}, {"member": "iodide, as I⁻", "note": "[Pd(H₂O)₄]²⁺ + I⁻ ⇌ [PdI(H₂O)₃]⁺ + H₂O. Its record lists a doubt.", "ωB97M-V": 7.0, "PBE0-D3(BJ)": 7.9, "r²SCAN-D4": 8.5, "CCSD(T)": 10.4}, {"member": "nitrate, as NO₃⁻", "note": "[Pd(H₂O)₄]²⁺ + NO₃⁻ ⇌ [Pd(NO₃)(H₂O)₃]⁺ + H₂O. Its record lists a doubt.", "ωB97M-V": 1.0, "PBE0-D3(BJ)": 1.4, "r²SCAN-D4": 2.3, "CCSD(T)": 2.6}, {"member": "pyrazole, as C₃H₃N₂⁻", "note": "[Pd(H₂O)₄]²⁺ + C₃H₃N₂⁻ ⇌ [Pd(C₃H₄N₂)(OH)(H₂O)₂]⁺ + H₂O. Its record lists a doubt.", "ωB97M-V": 19.9, "PBE0-D3(BJ)": 20.2, "r²SCAN-D4": 20.4, "CCSD(T)": 21.8}], "agreement": {"margin": 0.5, "all methods": {"on_each_member's_sign": {"agree": 12, "disagree": 0}, "on_each_pair's_order": {"agree": 60, "disagree": 4, "too_close_to_tell": 2}}, "PBE0-D3(BJ) against ωB97M-V": {"on_each_member's_sign": {"agree": 12, "disagree": 0}, "on_each_pair's_order": {"agree": 64, "disagree": 0, "too_close_to_tell": 2}, "mean_difference": 0.858, "mean_absolute_difference_as_percent_of_the_mean_size": 8.1, "mean_absolute_difference_in_changes_between_members_as_percent_of_their_mean_size": 10.0}, "r²SCAN-D4 against ωB97M-V": {"on_each_member's_sign": {"agree": 12, "disagree": 0}, "on_each_pair's_order": {"agree": 63, "disagree": 0, "too_close_to_tell": 3}, "mean_difference": 1.03, "mean_absolute_difference_as_percent_of_the_mean_size": 9.5, "mean_absolute_difference_in_changes_between_members_as_percent_of_their_mean_size": 11.2}, "CCSD(T) against ωB97M-V": {"on_each_member's_sign": {"agree": 12, "disagree": 0}, "on_each_pair's_order": {"agree": 61, "disagree": 3, "too_close_to_tell": 2}, "mean_difference": 2.23, "mean_absolute_difference_as_percent_of_the_mean_size": 20.5, "mean_absolute_difference_in_changes_between_members_as_percent_of_their_mean_size": 12.4}}}, {"quantity": "log₁₀ K of binding, with no outer waters", "methods_and_checks": ["Single points in def2-TZVPD and SMD water, with any CCSD(T) in a local approximation (DLPNO) and near its basis limit, on B3LYP-D4's structures and vibrations of the lowest forms that a learned potential proposed, at 25 °C. Each species' form was chosen by ωB97M-V, allowing for outer waters, and so needn't be its lowest without them, or in another method. Against 553 binding constants that were measured, or follow from measured constants, ωB97M-V's values with no outer waters were 9.3 powers of ten off on average (185% of their mean size), with a mean error of +9.3. The other methods' average misses were: PBE0-D3(BJ) 10.0, r²SCAN-D4 10.1, LC-ωPBE-D3(BJ) 10.4, CCSD(T) 9.1 (on 188). Between like-charged cases that differ only in the ion or the ligand, the 2741 changes were off by 121% of their measured mean size, and 93% of the 1754 of a power of ten or more had the right sign. Within one oxidation state, the 2708 changes were off by 120% of their measured mean size, and 93% of the 1736 of a power of ten or more had the right sign. The check of ωB97M-V, whose marks were 2 powers of ten, 50% and 85%, was missed."], "members": [{"member": "1,2,4-triazole, as C₂H₂N₃⁻", "note": "[Pd(H₂O)₄]²⁺ + C₂H₂N₃⁻ ⇌ [Pd(C₂H₃N₃)(OH)(H₂O)₂]⁺ + H₂O. Its record lists a doubt.", "ωB97M-V": 23.5, "PBE0-D3(BJ)": 26.0, "r²SCAN-D4": 26.9, "LC-ωPBE-D3(BJ)": 25.8, "CCSD(T)": 25.4}, {"member": "5-aminotetrazolate, as CH₂N₅⁻", "note": "[Pd(H₂O)₄]²⁺ + CH₂N₅⁻ ⇌ [Pd(CH₃N₅)(OH)(H₂O)₂]⁺ + H₂O. Its record lists a doubt.", "ωB97M-V": 17.9, "PBE0-D3(BJ)": 21.2, "r²SCAN-D4": 21.9, "LC-ωPBE-D3(BJ)": 20.3, "CCSD(T)": 18.5}, {"member": "acetate, as C₂H₃O₂⁻", "note": "[Pd(H₂O)₄]²⁺ + C₂H₃O₂⁻ ⇌ [Pd(C₂H₃O₂)(H₂O)₃]⁺ + H₂O. Its record lists a doubt.", "ωB97M-V": 14.7, "PBE0-D3(BJ)": 16.1, "r²SCAN-D4": 17.5, "LC-ωPBE-D3(BJ)": 14.8, "CCSD(T)": 16.0}, {"member": "acetylacetonate, as C₅H₇O₂⁻", "note": "[Pd(H₂O)₄]²⁺ + C₅H₇O₂⁻ ⇌ [Pd(C₅H₇O₂)(H₂O)₂]⁺ + 2 H₂O. Its record lists a doubt.", "ωB97M-V": 27.2, "PBE0-D3(BJ)": 29.0, "r²SCAN-D4": 30.8, "LC-ωPBE-D3(BJ)": 28.1, "CCSD(T)": 29.5}, {"member": "benzotriazole, as C₆H₄N₃⁻", "note": "[Pd(H₂O)₄]²⁺ + C₆H₄N₃⁻ ⇌ [Pd(C₆H₄N₃)(H₂O)₃]⁺ + H₂O. Its record lists a doubt.", "ωB97M-V": 20.3, "PBE0-D3(BJ)": 22.9, "r²SCAN-D4": 23.3, "LC-ωPBE-D3(BJ)": 22.3, "CCSD(T)": 22.4}, {"member": "bromide, as Br⁻", "note": "[Pd(H₂O)₄]²⁺ + Br⁻ ⇌ [PdBr(H₂O)₃]⁺ + H₂O. Its record lists a doubt.", "ωB97M-V": 15.6, "PBE0-D3(BJ)": 17.3, "r²SCAN-D4": 17.4, "LC-ωPBE-D3(BJ)": 16.0, "CCSD(T)": 18.5}, {"member": "chloride, as Cl⁻", "note": "[Pd(H₂O)₄]²⁺ + Cl⁻ ⇌ [PdCl(H₂O)₃]⁺ + H₂O. Its record lists a doubt.", "ωB97M-V": 16.5, "PBE0-D3(BJ)": 18.0, "r²SCAN-D4": 18.3, "LC-ωPBE-D3(BJ)": 17.0, "CCSD(T)": 19.5}, {"member": "glycinate, as C₂H₄NO₂⁻", "note": "[Pd(H₂O)₄]²⁺ + C₂H₄NO₂⁻ ⇌ [Pd(C₂H₄NO₂)(H₂O)₂]⁺ + 2 H₂O. Its record lists a doubt.", "ωB97M-V": 28.1, "PBE0-D3(BJ)": 30.0, "r²SCAN-D4": 30.4, "LC-ωPBE-D3(BJ)": 29.7, "CCSD(T)": 31.5}, {"member": "imidazole, as C₃H₃N₂⁻", "note": "[Pd(H₂O)₄]²⁺ + C₃H₃N₂⁻ ⇌ [Pd(C₃H₄N₂)(OH)(H₂O)₂]⁺ + H₂O. Its record lists a doubt.", "ωB97M-V": 30.7, "PBE0-D3(BJ)": 32.9, "r²SCAN-D4": 33.8, "LC-ωPBE-D3(BJ)": 33.2, "CCSD(T)": 33.0}, {"member": "iodide, as I⁻", "note": "[Pd(H₂O)₄]²⁺ + I⁻ ⇌ [PdI(H₂O)₃]⁺ + H₂O. Its record lists a doubt.", "ωB97M-V": 14.3, "PBE0-D3(BJ)": 16.3, "r²SCAN-D4": 16.2, "LC-ωPBE-D3(BJ)": 14.6, "CCSD(T)": 17.6}, {"member": "nitrate, as NO₃⁻", "note": "[Pd(H₂O)₄]²⁺ + NO₃⁻ ⇌ [Pd(NO₃)(H₂O)₃]⁺ + H₂O. Its record lists a doubt.", "ωB97M-V": 4.9, "PBE0-D3(BJ)": 5.4, "r²SCAN-D4": 7.4, "LC-ωPBE-D3(BJ)": 4.5, "CCSD(T)": 6.6}, {"member": "pyrazole, as C₃H₃N₂⁻", "note": "[Pd(H₂O)₄]²⁺ + C₃H₃N₂⁻ ⇌ [Pd(C₃H₄N₂)(OH)(H₂O)₂]⁺ + H₂O. Its record lists a doubt.", "ωB97M-V": 30.5, "PBE0-D3(BJ)": 32.9, "r²SCAN-D4": 33.5, "LC-ωPBE-D3(BJ)": 32.9, "CCSD(T)": 32.3}], "agreement": {"margin": 0.5, "all methods": {"on_each_member's_sign": {"agree": 12, "disagree": 0}, "on_each_pair's_order": {"agree": 60, "disagree": 2, "too_close_to_tell": 4}}, "PBE0-D3(BJ) against ωB97M-V": {"on_each_member's_sign": {"agree": 12, "disagree": 0}, "on_each_pair's_order": {"agree": 64, "disagree": 0, "too_close_to_tell": 2}, "mean_difference": 1.98, "mean_absolute_difference_as_percent_of_the_mean_size": 9.7, "mean_absolute_difference_in_changes_between_members_as_percent_of_their_mean_size": 8.8}, "r²SCAN-D4 against ωB97M-V": {"on_each_member's_sign": {"agree": 12, "disagree": 0}, "on_each_pair's_order": {"agree": 62, "disagree": 0, "too_close_to_tell": 4}, "mean_difference": 2.77, "mean_absolute_difference_as_percent_of_the_mean_size": 13.6, "mean_absolute_difference_in_changes_between_members_as_percent_of_their_mean_size": 9.4}, "LC-ωPBE-D3(BJ) against ωB97M-V": {"on_each_member's_sign": {"agree": 12, "disagree": 0}, "on_each_pair's_order": {"agree": 64, "disagree": 0, "too_close_to_tell": 2}, "mean_difference": 1.25, "mean_absolute_difference_as_percent_of_the_mean_size": 6.5, "mean_absolute_difference_in_changes_between_members_as_percent_of_their_mean_size": 13.6}, "CCSD(T) against ωB97M-V": {"on_each_member's_sign": {"agree": 12, "disagree": 0}, "on_each_pair's_order": {"agree": 62, "disagree": 1, "too_close_to_tell": 3}, "mean_difference": 2.22, "mean_absolute_difference_as_percent_of_the_mean_size": 10.9, "mean_absolute_difference_in_changes_between_members_as_percent_of_their_mean_size": 10.7}}}, {"quantity": "the product's shortest bond from the centre to that ligand, in Å", "methods_and_checks": ["B3LYP-D4 in C-PCM water, with no outer waters. Each species' form was chosen by ωB97M-V, allowing for outer waters, and so needn't be its lowest without them, or in another method."], "members": [{"member": "1,2,4-triazole, as C₂H₂N₃⁻", "note": "In [Pd(C₂H₃N₃)(OH)(H₂O)₂]⁺.", "B3LYP-D4": 1.992}, {"member": "5-aminotetrazolate, as CH₂N₅⁻", "note": "In [Pd(CH₃N₅)(OH)(H₂O)₂]⁺.", "B3LYP-D4": 2.003}, {"member": "acetate, as C₂H₃O₂⁻", "note": "In [Pd(C₂H₃O₂)(H₂O)₃]⁺.", "B3LYP-D4": 1.993}, {"member": "acetylacetonate, as C₅H₇O₂⁻", "note": "In [Pd(C₅H₇O₂)(H₂O)₂]⁺.", "B3LYP-D4": 1.965}, {"member": "benzotriazole, as C₆H₄N₃⁻", "note": "In [Pd(C₆H₄N₃)(H₂O)₃]⁺.", "B3LYP-D4": 1.953}, {"member": "bromide, as Br⁻", "note": "In [PdBr(H₂O)₃]⁺.", "B3LYP-D4": 2.421}, {"member": "chloride, as Cl⁻", "note": "In [PdCl(H₂O)₃]⁺.", "B3LYP-D4": 2.281}, {"member": "glycinate, as C₂H₄NO₂⁻", "note": "In [Pd(C₂H₄NO₂)(H₂O)₂]⁺.", "B3LYP-D4": 1.984}, {"member": "imidazole, as C₃H₃N₂⁻", "note": "In [Pd(C₃H₄N₂)(OH)(H₂O)₂]⁺.", "B3LYP-D4": 1.988}, {"member": "iodide, as I⁻", "note": "In [PdI(H₂O)₃]⁺.", "B3LYP-D4": 2.61}, {"member": "nitrate, as NO₃⁻", "note": "In [Pd(NO₃)(H₂O)₃]⁺.", "B3LYP-D4": 2.009}, {"member": "pyrazole, as C₃H₃N₂⁻", "note": "In [Pd(C₃H₄N₂)(OH)(H₂O)₂]⁺.", "B3LYP-D4": 1.994}]}]}